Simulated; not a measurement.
{"formula": "La2Cu3In5", "space_group": "Ibam", "property": "orbital make-up of the electronic states", "method": {"name": "r²SCAN, with Löwdin's projections of the states", "program": "our DFT code", "known_error": "In our tests on 61 crystals, our DFT code and VASP agreed within 0.05 eV on a centre and 1 point on a share nine times in ten, but another choice of orbitals often changes a share by 10 to 60% of itself, and typically moves a centre by 0.1 eV, or by 0.3 for an early metal's d and 0.7 for a metal's p."}, "notes": ["Our DFT code projects the states on free atoms' orbitals, made orthogonal by Löwdin's method, and our own script averages over energy, so counts and shares are approximate.", "A shell's centre is the mean energy of the middle 80% of its filled states, over all its element's atoms, and its marks are the means around their 10% and 90% points. Its count includes its share of the bonds, so a formally empty shell has one too.", "Energies are from the Fermi level, and states are counted down to −12 eV, or −17 for La 5d, In 5s and In 5p. A shell may have gaps between its marks, so its centre is a mean and needn't be a level. Weight in a distant band can pull a mark far out, and the centre too.", "Densities of states are of both spins, and are converged to about 5%, except beside narrow peaks and in dips. Those at the Fermi level are averaged over about 0.1 eV, so beside a steep edge they take in its tail.", "The rest of the states lies in shells that aren't named, such as most elements' outer s, or in no orbital, as between the atoms. Most metals' empty p shells aren't projected on, so their neighbours' counts and shares take in part of that weight.", "The d shell of La is wide enough to take in part of the neighbours' states, so its weight in the filled states and at the Fermi level can be too high.", "The f shell of La is empty in the free atom, so its count is mixed in from other states, and its weight in the filled states and at the Fermi level depends much on the projection.", "These states are calculated without spin–orbit coupling, which would split In 5p."], "structure": {"cell": {"a": 11.037, "b": 12.828, "c": 6.414}, "sites": [["La", "8j", 0.2492, 0.369, 0], ["Cu", "4a", 0, 0, 0.25], ["Cu", "8j", 0.1273, 0.6252, 0], ["In", "4b", 0.5, 0, 0.25], ["In", "8g", 0, 0.2523, 0.25], ["In", "8j", 0.143, 0.1066, 0]], "relaxed_in": "r²SCAN", "starting_structure": "a calculated one from the Alexandria database"}, "values": {"filled_shells": {"La 5d": {"electrons_per_atom": 2.2, "centre_eV": -1.9, "lower_mark_eV": -5.9, "upper_mark_eV": -0.2}, "La 4f": {"electrons_per_atom": 0.1, "centre_eV": -1.41, "lower_mark_eV": -4.0, "upper_mark_eV": -0.2}, "Cu 3d": {"electrons_per_atom": 9.7, "centre_eV": -3.03, "lower_mark_eV": -3.6, "upper_mark_eV": -2.4}, "In 5s": {"electrons_per_atom": 1.1, "centre_eV": -5.68, "lower_mark_eV": -8.3, "upper_mark_eV": -1.9}, "In 5p": {"electrons_per_atom": 2.3, "centre_eV": -2.55, "lower_mark_eV": -6.5, "upper_mark_eV": -0.5}}, "states_at_the_fermi_level_per_eV_per_atom": 0.42, "mean_states_per_eV_per_atom_in_ranges_from_the_fermi_level": {"−1.5 to 0 eV": 0.58, "−0.3 to 0 eV": 0.46, "0 to 0.3 eV": 0.38, "0 to 1.5 eV": 0.36}, "shares_at_the_fermi_level_percent": {"La 5d": 40, "In 5p": 38, "Cu 3d": 7, "In 5s": 5, "La 4f": 4, "the rest": 6}, "states_at_the_fermi_level_per_eV_per_atom_of_its_element": {"La 5d": 0.84, "La 4f": 0.082, "Cu 3d": 0.1, "In 5s": 0.038, "In 5p": 0.32}}, "ground_state": {"method": "r²SCAN", "program": "our DFT code", "energy_above_hull_meV_per_atom": 13, "magnetic_order": "none"}, "notes_on_the_results": {"notes": ["Within 1.5 eV of the Fermi level the density of states, per eV and atom and averaged over about 0.1 eV, is highest (0.74) at −0.95 eV. Within 1.5 eV of the Fermi level it is lowest (0.25) at +1.20 eV."]}, "run_times": {"this_property": ["Our DFT code, r²SCAN single point with density of states (20 atoms, 6×6×6 k-mesh, 12×12×12 k-mesh for the density of states): 4.0 min on 16 vCPUs (Intel Xeon)."]}}